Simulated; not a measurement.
{"material": "amorphous B₆₃N₂₀H₁₇ at 2.378 g/cm³", "family": "covalent amorphous films", "design": {"base": "B", "second": "N", "second_percent": 20, "third": "H", "third_percent": 17, "fourth": null, "fourth_percent": 0, "packing": 89}, "nominal_atomic_percent": {"B": 63.0, "H": 17.0, "N": 20.0}, "method": "One cell of this glass, which learned potentials quenched from the melt and DFT then relaxed. One cell's values scatter about the glass's. Springs hindered gas molecules from forming while it was hot, and where there is Si they also hinder any O from bonding to C or H. The density is an input. So fast a quench leaves far more dangling bonds than a real film has, and the composition may really crystallise or unmix. VASP then calculated the cells in r²SCAN+rVV10 at one k-point, without spin. A cell counts as relaxed if no force is over 0.15 eV/Å. A learned potential proposes how the ions follow a strain or a field, and directions in which it slides are pinned. That can leave one cell's modulus a fifth too high. The moduli are Voigt's averages, an upper bound. Neighbours are counted within 0.4 Å of the sum of their covalent radii but not across four-membered rings, and their means are over the atoms other than hydrogen. The mean bond length averages each kind of bond's median, and leaves out bonds to hydrogen. The formation energy is from the elements' crystals and molecules, whose runs had their own cutoff and k-meshes, with no correction. The electrons' responses are plain r²SCAN's. The spectrum is of independent electrons on a finer mesh, with the empty bands raised by HSE06's shift. The index is at 633 nm, from ε∞ in a finite field, with that spectrum's dispersion. A defect's absorption can pull a cell's index below √ε∞.", "check_against_measurements": {"summary": "Against measurements on deposited films, at their measured densities, this method's mean error, and its root-mean-square error in a change, were: Young's modulus 15% high and 31% (9 cases, and 4 with no value); index 31% high and 76% (10 cases, and 7 with no value); dielectric constant κ 4% low and 23% (13 cases, and 1 with no value). Over amorphous materials of all sorts, they were 1% high and 2% for 50 bond lengths, and 1% high and 13% for 53 coordination numbers. The index did no better than predicting no change. No formation energy or thermal conductivity was compared.", "properties": {"Young's modulus": {"bar": "missed, with an error in a change of 31%, against a bar of 22% and 143% for predicting no change", "least_change_taken_as_resolved": "37%"}, "dielectric constant κ": {"bar": "missed, with an error in a change of 23%, against a bar of 15% and 40% for predicting no change", "least_change_taken_as_resolved": "27%"}, "mean bond length": {"bar": "missed, with an error in a change of 2.7% among films, against a bar of 2% and 22% for predicting no change", "least_change_taken_as_resolved": "4%"}, "mean coordination number": {"bar": "missed, with an error in a change of 13% (15% among films), against a bar of 10% and 69% for predicting no change", "least_change_taken_as_resolved": "17%"}}, "failed": {"refractive index": "an error in a change of 76%, against a bar of 3.5% and 18% for predicting no change"}}, "caution": "Some of these results are doubtful; see the notes after them.", "atoms_in_the_cell": {"B": 73, "H": 20, "N": 23}, "density_g_per_cm3": 2.378, "youngs_modulus_gpa": 311.969, "mean_coordination": 4.781, "mean_bond_length_angstrom": 1.699, "formation_energy_ev_per_atom": -0.254, "pressure_gpa": 2.841, "refractive_index": 2.857, "bulk_modulus_gpa": 187.035, "shear_modulus_gpa": 127.647, "electronic_dielectric_constant": 7.543, "hse06_gap_between_levels_at_gamma_ev": 1.33, "failures": ["It gave no ions' response. The learned potential, which proposes the ions' moves, kept sliding into other minima."], "structure_from_the_learned_potential": {"cubic_cell_side_angstrom": 9.245, "positions_angstrom": {"B": [[2.917, 6.619, 1.959], [4.757, 1.149, 0.343], [1.09, 1.445, 5.103], [7.757, 3.814, 8.858], [8.474, 6.111, 6.714], [1.429, 5.879, 4.006], [8.143, 0.656, 0.289], [7.431, 1.18, 5.116], [8.106, 8.581, 8.149], [1.362, 0.629, 8.153], [0.73, 0.793, 6.602], [5.7, 1.271, 4.587], [0.913, 7.799, 2.422], [9.008, 3.534, 3.73], [3.013, 5.44, 6.384], [4.542, 0.095, 4.694], [8.893, 7.959, 4.496], [6.21, 8.82, 4.3], [8.237, 0.264, 6.64], [0.242, 8.93, 9.121], [4.301, 3.612, 8.197], [9.016, 4.974, 0.3], [3.258, 2.348, 6.421], [6.492, 8.141, 8.343], [2.091, 4.615, 7.523], [7.43, 1.849, 6.845], [0.615, 0.846, 3.468], [6.704, 4.804, 4.807], [1.622, 1.675, 2.248], [0.583, 5.57, 7.876], [7.128, 0.678, 8.05], [0.633, 3.157, 5.22], [2.167, 2.756, 7.703], [2.515, 2.918, 3.123], [2.073, 6.365, 7.459], [6.283, 8.788, 1.67], [5.542, 7.466, 7.067], [5.813, 1.654, 7.501], [5.073, 9.223, 7.594], [4.441, 8.555, 6.16], [7.584, 8.56, 5.333], [6.295, 4.923, 8.927], [6.268, 7.407, 5.511], [4.756, 5.993, 7.37], [2.308, 4.49, 0.63], [1.497, 4.063, 3.998], [1.993, 6.62, 5.56], [0.673, 7.055, 6.768], [8.321, 2.203, 8.919], [4.59, 1.208, 6.151], [4.319, 4.707, 2.116], [6.352, 3.225, 0.388], [2.296, 1.308, 3.84], [4.453, 7.771, 0.376], [0.589, 2.137, 7.828], [7.337, 7.403, 6.911], [2.735, 5.128, 4.775], [6.802, 6.297, 0.485], [0.698, 3.636, 6.885], [8.436, 3.008, 7.454], [0.989, 3.479, 2.286], [5.596, 6.522, 3.407], [2.704, 0.593, 9.135], [0.446, 8.596, 7.394], [7.65, 1.874, 1.851], [3.603, 9.243, 2.127], [6.178, 2.328, 5.86], [0.243, 6.53, 5.12], [2.341, 2.709, 4.915], [6.665, 4.204, 2.591], [8.808, 1.919, 4.347], [9.103, 2.169, 2.6], [8.415, 4.693, 7.656]], "H": [[8.117, 5.404, 3.435], [8.521, 6.642, 1.671], [4.207, 5.714, 6.19], [4.117, 3.29, 6.91], [1.881, 7.942, 0.642], [5.576, 2.034, 3.703], [3.749, 5.155, 4.166], [0.609, 7.008, 0.523], [5.364, 1.289, 2.384], [2.58, 7.082, 8.234], [4.608, 2.923, 3.21], [4.466, 6.882, 3.582], [7.354, 7.768, 3.014], [2.804, 8.558, 3.933], [2.396, 7.666, 5.213], [3.996, 2.661, 1.722], [4.133, 6.917, 8.877], [3.356, 8.226, 6.441], [8.653, 5.548, 5.495], [5.244, 4.163, 5.931]], "N": [[6.357, 8.0, 2.993], [7.392, 0.488, 1.516], [7.751, 4.47, 3.648], [3.915, 3.269, 2.539], [5.612, 5.206, 2.517], [6.248, 6.184, 4.712], [4.177, 0.024, 8.831], [2.842, 3.767, 8.664], [3.625, 7.806, 1.606], [3.286, 5.311, 1.372], [5.115, 4.847, 8.087], [3.344, 0.156, 3.686], [2.581, 0.899, 1.301], [5.239, 2.406, 8.835], [0.877, 7.941, 0.871], [6.628, 2.996, 1.826], [5.012, 0.611, 1.712], [0.257, 8.628, 3.383], [6.071, 7.707, 0.512], [6.071, 3.772, 5.506], [1.704, 6.684, 2.78], [0.941, 4.351, 1.057], [8.105, 6.035, 0.984]]}}, "structure_relaxed_by_dft": {"cubic_cell_side_angstrom": 9.245, "positions_angstrom": {"B": [[3.002, 6.613, 2.018], [4.758, 1.103, 0.297], [1.075, 1.481, 5.136], [7.708, 3.841, 8.88], [8.436, 6.099, 6.734], [1.547, 5.842, 4.107], [8.046, 0.67, 0.284], [7.443, 1.171, 5.124], [8.093, 8.628, 8.259], [1.349, 0.575, 8.153], [0.689, 0.818, 6.642], [5.752, 1.33, 4.506], [1.011, 7.781, 2.507], [9.002, 3.527, 3.684], [2.938, 5.519, 6.234], [4.527, 0.285, 4.627], [8.897, 7.928, 4.482], [6.108, 8.776, 4.365], [8.206, 0.195, 6.67], [0.238, 8.908, 9.143], [4.294, 3.647, 8.181], [8.967, 4.919, 0.311], [3.271, 2.376, 6.454], [6.528, 8.093, 8.343], [2.062, 4.65, 7.468], [7.446, 1.792, 6.833], [0.616, 0.831, 3.48], [6.74, 4.788, 4.757], [1.596, 1.658, 2.204], [0.554, 5.52, 7.8], [7.042, 0.634, 8.043], [0.571, 3.162, 5.206], [2.128, 2.764, 7.782], [2.503, 2.913, 3.054], [2.028, 6.37, 7.392], [6.253, 8.771, 1.688], [5.564, 7.48, 7.059], [5.782, 1.637, 7.446], [5.127, 9.194, 7.559], [4.74, 8.432, 5.877], [7.587, 8.524, 5.321], [6.358, 4.972, 8.82], [6.323, 7.347, 5.518], [4.764, 6.075, 7.452], [2.301, 4.558, 0.638], [1.478, 4.093, 3.97], [1.881, 6.794, 5.675], [0.604, 7.088, 6.772], [8.361, 2.303, 9.124], [4.608, 1.259, 6.109], [4.336, 4.638, 2.06], [6.398, 3.09, 0.346], [2.288, 1.325, 3.82], [4.455, 7.764, 0.355], [0.595, 2.164, 7.98], [7.344, 7.393, 6.88], [3.014, 4.332, 5.037], [6.798, 6.327, 0.486], [0.615, 3.655, 6.88], [8.422, 2.92, 7.493], [0.994, 3.489, 2.269], [5.52, 6.444, 3.409], [2.701, 0.559, 9.099], [0.376, 8.594, 7.401], [7.683, 1.837, 1.779], [3.611, 0.008, 2.091], [6.26, 2.311, 5.838], [0.248, 6.504, 5.14], [2.283, 2.749, 4.87], [6.67, 4.176, 2.534], [8.787, 1.92, 4.335], [9.112, 2.162, 2.575], [8.4, 4.668, 7.665]], "H": [[8.106, 5.394, 3.364], [8.507, 6.617, 1.717], [4.144, 5.893, 6.257], [4.141, 3.329, 6.881], [1.899, 7.899, 0.681], [5.76, 2.106, 3.618], [4.029, 4.452, 4.433], [0.577, 7.0, 0.626], [5.373, 1.308, 2.311], [2.598, 7.063, 8.152], [4.611, 2.789, 3.052], [4.342, 6.679, 3.613], [7.204, 7.699, 3.054], [2.844, 8.583, 3.931], [2.218, 7.855, 5.282], [3.877, 2.614, 1.596], [4.119, 6.87, 8.869], [3.727, 7.853, 5.815], [8.664, 5.54, 5.496], [5.485, 4.211, 6.112]], "N": [[6.211, 7.954, 3.018], [7.414, 0.413, 1.579], [7.756, 4.455, 3.579], [3.901, 3.202, 2.437], [5.602, 5.157, 2.483], [6.244, 6.136, 4.684], [4.172, 9.223, 8.782], [2.829, 3.858, 8.619], [3.63, 7.81, 1.581], [3.309, 5.307, 1.379], [5.121, 4.861, 8.088], [3.343, 0.196, 3.651], [2.583, 0.894, 1.264], [5.205, 2.398, 8.795], [0.903, 7.925, 0.933], [6.6, 2.963, 1.786], [5.016, 0.607, 1.668], [0.32, 8.614, 3.409], [6.037, 7.695, 0.517], [6.19, 3.771, 5.535], [1.841, 6.678, 2.905], [0.949, 4.411, 1.073], [8.096, 6.04, 0.994]]}}, "notes_on_the_results": {"known_limit": "A later test found that the cells of amorphous B₆₃N₂₀H₁₇ at 2.378 g/cm³ (a packing of 89) have partly unmixed. On average, N is 38% of the atoms in a cell's richer half and 3% in the other, where a random mix would give about 26% and 14%. The means over the cells may therefore depend on their size, and needn't be a uniform film's. "}, "run_times": ["melt and quenches on learned NEPs in LAMMPS, and an anneal on PET-MAD-S 1.6, 6 runs (114 to 116 atoms): 4,478 to 5,058 s each on 4 vCPUs (Intel Xeon).", "r²SCAN+rVV10 relaxation in VASP, 5 runs (114 to 116 atoms): 495 to 1,157 s each on 16 vCPUs (AMD EPYC).", "r²SCAN response to a field in VASP, 4 runs (114 to 116 atoms): 356 to 977 s each on 16 vCPUs (AMD EPYC, Intel Xeon).", "r²SCAN+rVV10 force constants in VASP, 3 runs (114 to 116 atoms): 516 to 598 s each on 16 vCPUs (AMD EPYC, Intel Xeon).", "r²SCAN+rVV10 elastic constants in VASP, 5 runs (114 to 116 atoms): 809 to 1,992 s each on 16 vCPUs (AMD EPYC, Intel Xeon).", "HSE06 levels in VASP, 4 runs (114 to 116 atoms): 58 to 84 s each on 16 vCPUs (AMD EPYC, Intel Xeon).", "r²SCAN optical spectrum in VASP, 4 runs (114 to 116 atoms): 276 to 293 s each on 16 vCPUs (AMD EPYC).", "r²SCAN+rVV10 force constants in VASP, with no result: 354 s on 16 vCPUs (AMD EPYC)."]}